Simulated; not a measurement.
{"formula": "RbFeCoP2", "space_group": "I-4m2", "property": "band gap", "method": {"name": "HSE06, without phonons or spin–orbit coupling", "program": "dft", "known_error": "In our tests HSE06 closed several narrow gaps, of up to 0.3 eV, and an optical one of 0.75 eV. A zero can also be false where the real crystal has a lower symmetry."}, "notes": ["The run keeps the crystal's symmetry, so it could miss a gap that needs orbitals or charges to order.", "The remaining notes are on the crystal's structure and ground state.", "r²SCAN puts the magnetic metals Cr, Fe and Co too low in energy beside many of their compounds, so one that has been made can seem unstable, most of all where that element is among its competing phases.", "r²SCAN can give a metal moments that are too large, or that the real one lacks, and can choose the wrong order."], "caution": "Some of these results are doubtful; see the notes after them.", "values": {"band_gap_eV": 0.0}, "structure": {"cell": {"a": 3.75, "c": 13.762}, "sites": [["Rb", "2a", 0, 0, 0], ["Fe", "2c", 0, 0.5, 0.25], ["Co", "2d", 0, 0.5, 0.75], ["P", "4e", 0, 0, 0.3351]], "relaxed_in": "r²SCAN", "starting_structure": "a calculated one from the Open Quantum Materials Database"}, "ground_state": {"method": "r²SCAN", "program": "dft", "energy_above_hull_meV_per_atom": 13, "band_gap_eV": 0.0, "magnetic_order": "antiferromagnetic"}, "notes_on_the_results": {"notes": ["The bands touch, cross or nearly do, so any gap is under 0.05 eV.", "The band edges aren't followed once the gap has closed, so how far the bands overlap or have crossed is unknown.", "The moments change markedly in HSE06: one on Co is 1.85 μB, against 0.82 μB in r²SCAN.", "The remaining notes are on the crystal's structure and ground state.", "In its magnetic order, a distortion strains the crystal by up to 0.4%, which is averaged out in the structure that is given.", "The ground state's bands, in r²SCAN, touch or overlap only slightly, and that functional can close a real gap."]}, "run_times": {"this_property": ["HSE06 single point with band energies (10 atoms, 72 k-points, bands at 6 k-points, spin-polarised): 2.1 min on 16 vCPUs (Intel Xeon).", "HSE06 single point (10 atoms, 72 k-points, spin-polarised): 68 s on 16 vCPUs (Intel Xeon).", "Together these used 51 vCPU-minutes."]}}